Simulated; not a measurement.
{"formula": "Ti2PdPt5", "space_group": "Pbam", "property": "relaxed structure and formation energy", "method": {"name": "r²SCAN", "program": "our DFT code", "known_error": "On alloys and other crystals with few anions or none in our tests, it missed measured formation enthalpies by 0.05 eV per atom and volumes by 1.5% on average. Its competing phases and elements may have used any of our builds. Put on one zero, their energies agreed within 0.13 meV per atom in nine of ten, but about one magnetic run in fifty ended in another state."}, "notes": ["A learned potential took the relaxation's first steps, and DFT finished it. No distortion of lower symmetry was looked for, except any that an order of spins or orbitals brings, so the crystal may be unstable against one.", "The values with spin–orbit coupling rest on a further run, with no atom moved. All the others leave it out. In our tests on six compounds, our DFT code and VASP differed by 0.01 eV per atom on average in the coupling's effect on the formation energy.", "The hull is built from a list of measured and predicted phases of these elements, in the same method. Most of those were relaxed by a learned potential and then loosely by DFT, which in a few left the potential's cell as it was.", "In our tests the cohesive energies of 22 transition metals missed by 0.4 eV per atom on average, and a compound carries its elements' errors in proportion.", "The states at the Fermi level are averaged over about 0.1 eV.", "A label such as Pt1 counts that element's sites, in the structure's order.", "The formation energy is relative to ω-Ti (lower in r²SCAN than its usual form), fcc Pd (ferromagnetic in r²SCAN, unlike the real metal; the moments lower that metal by about 10 meV per Pd atom) and fcc Pt.", "Our list of phases has no other structure of this formula, so none was compared."], "values": {"formation_energy_eV_per_atom": -0.885, "energy_above_hull_meV_per_atom": 4, "cohesive_energy_eV_per_atom": 6.12, "band_gap_eV": 0.0, "states_at_fermi_level_per_eV_per_atom": 0.21, "unenhanced_sommerfeld_coefficient_mJ_per_K2_per_mol_of_atoms": 0.49, "density_g_per_cm3": 16.28, "volume_Å3_per_atom": 15.01, "magnetic_order": "none", "formation_energy_with_spin_orbit_eV_per_atom": -0.869, "band_gap_with_spin_orbit_eV": 0.0, "states_at_fermi_level_with_spin_orbit_per_eV_per_atom": 0.21, "dimensions_of_bonding": 3, "is_polar": false, "nearest_neighbours_Å": {"Pd–Pt": 2.76, "Pt–Pt": 2.76, "Ti–Pt": 2.76}, "neighbours": {"Ti": "10 Pt (4 at 2.76 and 6 at 2.77 Å) and 2 Pd at 2.78 Å [cuboctahedron]", "Pd": "8 Pt (4 at 2.76 and 4 at 2.77 Å) and 4 Ti at 2.78 Å [cuboctahedron]", "Pt1": "6 Pt (2 at 2.76 and 4 at 2.77 Å), 4 Ti at 2.77 Å and 2 Pd at 2.77 Å [cuboctahedron]", "Pt2": "4 Ti (2 at 2.76 and 2 at 2.77 Å), 2 Pd at 2.76 Å and 6 Pt (4 at 2.77 and 2 at 2.78 Å) [cuboctahedron]", "Pt3": "4 Ti (2 at 2.76 and 2 at 2.77 Å), 7 Pt (1 at 2.76, 4 at 2.77 and 2 at 2.78 Å) and 1 Pd at 2.77 Å [cuboctahedron]"}, "shortest_distances_of_other_pairs_Å": {"Ti–Ti": 3.9, "Pd–Pd": 3.92}, "lowest_mixture_of_other_formulas": [{"formula": "TiPt3", "space_group": "P-3m1", "share_of_atoms": 0.667, "formation_energy_eV_per_atom": -0.921, "structure_is_from": "the Materials Project"}, {"formula": "Ti2Pd3Pt3", "space_group": "P6_3/mmc", "share_of_atoms": 0.333, "formation_energy_eV_per_atom": -0.826, "structure_is_from": "our own calculations"}], "energy_above_that_mixture_meV_per_atom": 4}, "structure": {"cell": {"a": 5.532, "b": 11.067, "c": 3.923}, "sites": [["Ti", "4g", 0.2477, 0.3747, 0], ["Pd", "2b", 0, 0, 0.5], ["Pt", "2d", 0, 0.5, 0.5], ["Pt", "4g", 0.2488, 0.1242, 0], ["Pt", "4h", 0.0006, 0.7498, 0.5]], "relaxed_in": "r²SCAN", "before_relaxation": {"source": "a calculated one from the Alexandria database", "space_group": "Pbam", "cell": {"a": 5.573, "b": 11.148, "c": 3.947}, "sites": [["Ti", "4g", 0.2477, 0.3746, 0], ["Pd", "2b", 0, 0, 0.5], ["Pt", "2d", 0, 0.5, 0.5], ["Pt", "4g", 0.2491, 0.1243, 0], ["Pt", "4h", 0, 0.7497, 0.5]]}}, "notes_on_the_results": {"notes": ["The relaxed crystal is itself among the listed phases, one from Alexandria.", "No lower state came from starting with parallel spins.", "Its electrons could fill whole bands, but these overlap the next by at least 0.89 eV."]}, "run_times": {"relaxation_and_ground_state": ["The learned potential PET-MAD, first guess at the structure, which DFT may not use (16 atoms): 13 s on 4 vCPUs (Intel Xeon).", "Our DFT code, r²SCAN single point, 2 runs (16 atoms): 42 s (32 k-points, spin-polarised) and 45 s (140 k-points, light settings) on 4 vCPUs (Intel Xeon).", "Our DFT code, r²SCAN single point, 3 runs (16 atoms): from 11 s (378 k-points) to 14 s (140 k-points, spin-polarised, light settings) on 16 vCPUs, summing to 38 s.", "Our DFT code, r²SCAN relaxation, 2 runs (16 atoms): 20 s (180 k-points, 5 steps) and 21 s (378 k-points, 4 steps) on 16 vCPUs (Intel Xeon).", "Our DFT code, r²SCAN single point with band energies (16 atoms, 180 k-points, bands at 179 k-points): 16 s on 16 vCPUs (AMD EPYC).", "Our DFT code, r²SCAN single point with density of states (16 atoms, 108 k-points, 864-point k-mesh for the density of states): 23 s on 16 vCPUs (Intel Xeon).", "Our DFT code, r²SCAN+SOC single point with density of states (16 atoms, 108 k-points, 864-point k-mesh for the density of states): 47 s on 16 vCPUs (AMD EPYC).", "Together these used 51 vCPU-minutes."]}}